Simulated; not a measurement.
{"formula": "Cs2MnV2O6Br2", "space_group": "Cmm2", "property": "surface energy and band edges", "of": {"face": "(0 2 1)", "terminations": ["0.5 Mn (out of MnBr), with O at 0.74 Å beneath it as cut", "Mn0.5Br (out of MnBr), with O at 0.48 Å beneath it as cut"]}, "method": {"name": "r²SCAN+U (U = 1.7 eV on Mn and 1 eV on V) on a slab", "program": "dft"}, "notes": ["The cut shares one plane's atoms unevenly between the two sides, and a face that ends in a whole plane can have very different values.", "The cut breaks 11.6 Cs–O (3.19 to 3.66 Å), 3.3 Cs–Br (3.85 Å), 3.3 Mn–Br (2.64 to 3.09 Å) and 1.7 Mn–O (2.03 Å) bonds per nm², for the two new faces together.", "The slab's two sides differ, so its energy and stress are their means, and any pair of numbers is in the order of the terminations.", "With a U, the d or f electrons at a face may have several states, and no other was sought.", "The slab is bare and stoichiometric. A learned potential (PET-OMat) chose its cut.", "The remaining notes are on the crystal's structure and ground state.", "In our tests on oxides of divalent Mn or Ni, the gap in r²SCAN with a U was mostly too narrow, by up to 1.8 eV.", "r²SCAN+U can choose the wrong magnetic order, or give one to a crystal that really has none."], "caution": "Some of these results are doubtful; see the notes after them.", "structure": {"cell": {"a": 5.671, "b": 17.862, "c": 5.724}, "sites": [["Cs", "4e", 0, 0.3656, 0], ["Mn", "2a", 0, 0, 0.467], ["V", "4e", 0, 0.1999, 0.4943], ["O", "4c", 0.25, 0.25, 0.3833], ["O", "4e", 0, 0.1117, 0.3972], ["O", "4e", 0, 0.2018, 0.7769], ["Br", "2a", 0, 0, 0.9275], ["Br", "2b", 0, 0.5, 0.4745]], "relaxed_in": "r²SCAN+U (U = 1.7 eV on Mn and 1 eV on V)", "starting_structure": "a calculated one from the Materials Project", "slab": {"atoms": 130, "thickness_A": 24.1, "surface_cell": {"a": 10.98, "b": 11.34, "gamma": 75.0}}}, "values": {"mean_surface_energy_J_per_m2": null, "ionisation_energy_eV": null, "electron_affinity_eV": null}, "ground_state": {"method": "r²SCAN+U", "program": "dft", "energy_above_hull_meV_per_atom": 11, "magnetic_order": "antiferromagnetic"}, "notes_on_the_results": {"notes": ["Those differ slightly, which adds to the error of any difference between the runs, and can by itself fail a check.", "As cut, the slab has an electric field inside, from a polar cut or from charge that passes between its sides, and it wasn't relaxed. Another termination of this face needn't have one. Such a field tilts a slab's levels, and makes its energy depend on its thickness. So its figures are unreliable, and none is given as a value."], "on_the_method": {"known_error": "None applies, since it gives no value."}}, "run_times": {"this_property": ["The learned potential PET-OMat, first guess at the structure, which DFT may not use (26 atoms): 14 s on 4 vCPUs (Intel Xeon).", "The learned potential PET-OMat, screening and relaxations of candidate slabs, 8 runs: from 6 s (at most 96 atoms) to 6.6 min (at most 96 atoms, 8 faces) on 16 vCPUs, summing to 25 min.", "r²SCAN+U single point, 19 runs (spin-polarised): from 14 s (26 atoms, 30 k-points) to 10 min (156 atoms, 4 k-points, cell with vacuum) on 16 vCPUs, summing to 59 min.", "r²SCAN+U single point, 4 runs (spin-polarised, cell with vacuum): from 11 min (130 atoms, 25 k-points) to 30 min (156 atoms, 20 k-points) on 32 vCPUs (Intel Xeon), summing to 89 min.", "r²SCAN+U relaxation in a fixed cell, 3 runs (4 k-points, spin-polarised, cell with vacuum): from 2.6 min (52 atoms, 13 steps) to 4.5 min (52 atoms, 15 steps) on 16 vCPUs (Intel Xeon), summing to 11 min.", "r²SCAN+U single point with band energies (78 atoms, 9 k-points, bands at 20 k-points, spin-polarised, cell with vacuum): 3.7 min on 16 vCPUs (Intel Xeon).", "r²SCAN+U single point with band energies (26 atoms, 12 k-points, bands at 1 k-point, spin-polarised): 15 s on 4 vCPUs (AMD EPYC).", "HSE06 single point with band energies (26 atoms, 12 k-points, bands at 3 k-points, spin-polarised): 2.1 min on 16 vCPUs (Intel Xeon).", "HSE06 single point (52 atoms, 4 k-points, spin-polarised, cell with vacuum): 2.9 min on 16 vCPUs (Intel Xeon).", "r²SCAN+U single point, with its SCF unconverged (78 atoms, 6 k-points, spin-polarised, cell with vacuum): 20 min on 16 vCPUs (Intel Xeon).", "r²SCAN+U single point, 4 runs (78 atoms, spin-polarised, cell with vacuum): from 10 min (6 k-points) to 74 min (30 k-points) on 32 vCPUs (Intel Xeon), summing to 2.8 h.", "Together these used 171 vCPU-hours.", "These runs were for 9 cuts of its faces together."]}}